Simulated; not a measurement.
{"formula": "HfW2O8", "space_group": "P2_13", "property": "Seebeck coefficient against doping and temperature", "of": {"carriers": "holes"}, "method": {"name": "Boltzmann equation at a constant relaxation time, on HSE06's bands with spin–orbit coupling, as our own script fitted them to its levels and r²SCAN's", "program": "The DFT code and BoltzTraP2 26.3.1", "known_error": "In our only tests with gaps over 1 eV in r²SCAN, on three oxides and TiCoSb, whose gaps reach 2.2 eV, it fell short of all 14 measured coefficients, typically by a third. Our checks add no k-points between the lines that a note describes, so a value can occasionally be off by several times what they show, above all where many bands cross near an edge, as in a supercell."}, "notes": ["Each mass is that of one parabolic band with as many holes and the same conductivity or Seebeck coefficient.", "While one sign of carrier conducts, the coefficient depends on how the relaxation time changes with energy, and not on its length. The second set of values has scattering in proportion to the density of states, which in doped crystals missed measurements by more, nearly always falling short, and sometimes had the wrong sign.", "Doping only moves the Fermi level in the static crystal's bands, which is crude at 10²¹ per cm³. Phonon drag and polarons are left out, and whether the crystal can be so doped or so heated isn't calculated.", "The remaining notes are on the crystal's structure and ground state.", "In a wide-gap oxide of Ti, V, Nb, Ta, Mo or W, the gap in r²SCAN is typically 0 to 15% below the measured edge of absorption, by our tests."], "caution": "Some of these results are doubtful; see the notes after them.", "structure": {"cell": {"a": 9.171}, "sites": [["Hf", "4a", 0.2515, 0.2515, 0.2515], ["W", "4a", 0.5913, 0.5913, 0.5913], ["W", "4a", 0.8509, 0.8509, 0.8509], ["O", "4a", 0.4834, 0.4834, 0.4834], ["O", "4a", 0.7418, 0.7418, 0.7418], ["O", "12b", 0.038, 0.8069, 0.8178], ["O", "12b", 0.0446, 0.3028, 0.188]], "relaxed_in": "r²SCAN", "starting_structure": "a calculated one from the Materials Project"}, "values": {"net_doping_per_cm3": [1e+18, 1e+19, 1e+20, 1e+21], "seebeck_coefficient_microvolt_per_K": {"300 K": [756, 557, 359, 165], "600 K": [799, 600, 402, 201], "900 K": [817, 618, 419, 218]}, "seebeck_coefficient_with_scattering_by_density_of_states_microvolt_per_K": {"300 K": [718, 520, 323, 142], "600 K": [796, 597, 399, 204], "900 K": [824, 626, 427, 228]}, "conductivity_over_relaxation_time_1e18_per_ohm_m_s": {"300 K": [0.0041, 0.041, 0.41, 3.6], "600 K": [0.0026, 0.026, 0.26, 2.4], "900 K": [0.0019, 0.019, 0.19, 1.8]}, "fermi_level_below_the_valence_band_top_eV": {"300 K": [-0.17, -0.11, -0.05, 0.01], "600 K": [-0.4, -0.28, -0.16, -0.03], "900 K": [-0.64, -0.46, -0.28, -0.09]}, "conductivity_mass_in_electron_masses": {"300 K": [6.8, 6.8, 6.9, 7.9], "600 K": [11, 11, 11, 12], "900 K": [15, 15, 15, 16]}, "seebeck_mass_in_electron_masses": {"300 K": [7.6, 7.6, 7.6, 7.0], "600 K": [5.3, 5.3, 5.3, 4.8], "900 K": [4.1, 4.1, 4.0, 3.7]}, "highest_power_factor_over_relaxation_time_1e10_W_per_m_K2_s": {"300 K": 9.9, "600 K": 9.7, "900 K": 8.4}, "doping_at_that_power_factor_per_cm3": {"300 K": 8e+20, "600 K": 1e+21, "900 K": 1e+21}, "seebeck_coefficient_at_that_power_factor_microvolt_per_K": {"300 K": 188, "600 K": 201, "900 K": 218}, "gap_of_these_bands_eV": 5.39}, "ground_state": {"method": "r²SCAN", "program": "dft", "energy_above_hull_meV_per_atom": 40, "magnetic_order": "none"}, "notes_on_the_results": {"notes": ["The holes are so heavy that they may hop rather than move in bands, which the calculation assumes.", "The bands are r²SCAN's, corrected by a fit to HSE06's own levels at 33 k-points. Near the edges the fit misses a point that is left out of it by about 2 meV, on average.", "The bands have a gap of 5.39 eV, against a gap of 4.33 eV in r²SCAN with spin–orbit coupling.", "Within 0.3 eV of their top, the valence bands have maxima at R (one valley, shared by 4 bands), at Γ (one valley, 0.17 eV lower), at X (3 valleys, shared by 3 bands of one spin, 0.22 eV lower) and at X (one valley, 0.29 eV lower). Valleys with a barrier of under 15 meV between them count as one. Where the coupling parts the spins, a valley that is named for a point may lie beside it. Where two bands cross, the interpolation can make the crossing look like a valley.", "The sums count the calculated bands' states within 1.2 eV of the band edges, with BoltzTraP2's limit on the Fermi function's argument (fd._FD_XMAX) set to 60. For the second set, our script finds the mean squared velocity at each energy in bins of 0.005 meV, on up to eight randomly shifted k-meshes.", "BoltzTraP2 interpolated the bands from 102 k-points that symmetry leaves distinct, and misses further points near the edges by about 1 meV. The crystal's lattice planes lie up to 9.2 Å apart, so each k-point near a band edge was put on a line of 12 across the zone, at right angles to those planes. As a check, the sums were repeated with lines of half as many, with other random shifts. That changes the given tables of Seebeck coefficients and conductivities by 1% or less, with a coefficient's size taken as at least 86 μV/K and at most 500.", "The highest power factor is sought among the dopings of 10¹⁷ to 10²¹ per cm³ that give the coefficient the carriers' own sign, and leave the Fermi level within 0.5 eV of the gap. At 600 and 900 K it is still rising at one of those limits."]}, "run_times": {"this_property": ["r²SCAN+SOC single point with band energies, 5 runs (44 atoms, 3×3×3 k-mesh): from 41 s (bands at 3 k-points) to 2.0 min (bands at 25 k-points) on 16 vCPUs (AMD EPYC), summing to 6.2 min.", "Gaussian-process model of a hybrid's correction to the bands, 3 runs: 1 to 2 s each on 4 vCPUs (Intel Xeon), summing to 4 s.", "HSE06+SOC single point with band energies, 5 runs (44 atoms, 2×2×2 k-mesh, light settings): from 6.9 min (bands at 5 k-points) to 11 min (bands at 6 k-points) on 32 vCPUs (Intel Xeon), summing to 46 min.", "r²SCAN+SOC single point with band energies, 2 runs (44 atoms, 3×3×3 k-mesh, bands at 37 k-points): 3.6 to 5.2 min each on 16 vCPUs (Intel Xeon).", "BoltzTraP2, band interpolation and Boltzmann transport, 2 runs (44 atoms, 92 bands): 52 s (102 irreducible k-points) and 53 s (35 irreducible k-points) on 4 vCPUs (AMD EPYC).", "BoltzTraP2, band interpolation and search for valleys (44 atoms, 92 bands, 34 irreducible k-points): 3 s on 4 vCPUs (AMD EPYC).", "Together these used 29 vCPU-hours."]}}